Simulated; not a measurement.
{"formula": "AgRh2F12", "space_group": "P-1", "property": "one free layer's structure and bands, and the energy to peel it off the crystal", "method": {"name": "r²SCAN+rVV10, with HSE06 for the gap that is marked so", "program": "dft", "known_error": "Layers with moments or a Hubbard U are all but untested against measurement, and in our tests of r²SCAN+rVV10 on others its exfoliation energies lay within the wide scatter of measurements for three crystals and 35% under the one measurement for a fourth, the gaps of 11 monolayers were on average a fifth narrower than tunnelling spectra give on a substrate (which itself narrows them), and the ionisation energies of three dichalcogenides were within 0.15 eV of the usual values on a substrate, so that with the narrow gaps their affinities came out 0.4 to 0.6 eV too large, while wide-gap BN's ionisation energy was 1.5 eV too small. Those tests were all without HSE06."}, "notes": ["Here k is in the reciprocal vectors of the layer's cell.", "The layer's values leave out spin–orbit coupling.", "The free layer keeps the order of spins that it has within the crystal, and no other was tried.", "Without a Hubbard U, r²SCAN can turn an insulating oxide or halide with moments into a metal, so the real layer may have a much wider gap.", "The shortest contact between the crystal's layers is F–F.", "The layer was relaxed with about 14 Å of vacuum between its images, keeping its symmetry, and wasn't tested for distortions or unstable vibrations. Its cell is converged to about 0.3% by its stress, with any steps made between relaxations in fixed cells.", "The space group and the ground state are the bulk crystal's, as are the sizes of the errors in the later notes, though their warnings about the method hold for the layer too.", "The remaining notes are on the crystal's structure and ground state.", "Without a U, r²SCAN+rVV10 can turn an insulating oxide or halide with moments into a metal.", "r²SCAN+rVV10 can give a metal moments that are too large, or that the real one lacks, and can choose the wrong order."], "caution": "Some of these results are doubtful; see the notes after them.", "values": {"exfoliation_energy_meV_per_Å2": 16.5, "exfoliation_energy_meV_per_atom": 27, "layer_band_gap_eV": 0.08, "layer_gap_is_direct": null, "layer_least_direct_gap_within_one_spin_eV": 0.09, "layer_least_direct_gap_at": "a point near k = (0.27, −0.49)", "layer_band_gap_hse06_eV": 1.76, "layer_ionisation_energy_eV": 8.89, "layer_electron_affinity_eV": 8.81, "layer_magnetic_order": "ferromagnetic", "layer_net_moment_μB_per_formula_unit": 5.0, "layer_thickness_between_outermost_nuclei_Å": 7.24, "layer_strain_when_freed_percent": {"least": -0.9, "greatest": 1.3}, "layer_spacing_in_the_crystal_Å": 8.13, "shortest_contact_between_layers_Å": 2.77}, "structure": {"free_layer": {"layer_group_in_its_standard_setting": "p-1", "cell": {"a": 4.948, "b": 5.377, "gamma": 114.41}, "columns": ["element", "x", "y", "height_Å", "moment_within_its_sphere_μB"], "atoms": [["Ag", 0.0, 0.0, 0.0, 0.53], ["Rh", 0.7069, 0.3859, -2.143, 0.99], ["Rh", 0.2931, 0.6141, 2.143, 0.99], ["F", 0.9285, 0.529, -3.618, 0.23], ["F", 0.4164, 0.1056, -3.045, 0.15], ["F", 0.5016, 0.6018, -2.337, 0.13], ["F", 0.9096, 0.1514, -1.872, 0.12], ["F", 0.0094, 0.6632, -1.101, 0.13], ["F", 0.5096, 0.2482, -0.53, 0.13], ["F", 0.4904, 0.7518, 0.53, 0.13], ["F", 0.9906, 0.3368, 1.101, 0.13], ["F", 0.0904, 0.8486, 1.872, 0.12], ["F", 0.4984, 0.3982, 2.337, 0.13], ["F", 0.5836, 0.8944, 3.045, 0.15], ["F", 0.0715, 0.471, 3.618, 0.23]], "relaxed_in": "r²SCAN+rVV10"}, "bulk_crystal": {"cell": {"a": 4.954, "b": 5.535, "c": 8.475, "alpha": 75.91, "beta": 90.57, "gamma": 61.66}, "sites": [["Ag", "1a", 0, 0, 0], ["Rh", "2i", 0.25, 0.5137, 0.7363], ["F", "2i", 0.1741, 0.2596, 0.2906], ["F", "2i", 0.2126, 0.2773, 0.6296], ["F", "2i", 0.2419, 0.2822, 0.9366], ["F", "2i", 0.2824, 0.7433, 0.5533], ["F", "2i", 0.3083, 0.7359, 0.8617], ["F", "2i", 0.3075, 0.734, 0.2278]], "relaxed_in": "r²SCAN+rVV10", "starting_structure": "a guess, made by putting other elements into another crystal's structure, and relaxing or resizing it with learned potentials"}}, "ground_state": {"method": "r²SCAN+rVV10", "program": "dft", "energy_above_hull_meV_per_atom": 0, "magnetic_order": "ferromagnetic", "kind_of_order_is_decided_in_this_method": false}, "notes_on_the_results": {"notes": ["The layer's gap comes out indirect, with its valence top at a point near k = (0.18, −0.42) and its conduction bottom at a point near k = (0.31, −0.5), but by under 0.1 eV, too little for the method to settle.", "In HSE06, by the DFT code, at the same positions and without spin–orbit coupling, the layer's gap is 1.76 eV. The crystal's gap in HSE06 is 1.69 eV.", "The remaining notes are on the crystal's structure and ground state.", "The magnetic order is undecided, since the lowest states are too close to rank with confidence.", "The ground state leaves out spin–orbit coupling, which is strong on Rh, and can change or remove the moments, and with them the order and any gap."]}, "run_times": {"this_property": ["r²SCAN+rVV10 single point, 9 runs (15 atoms, spin-polarised): from 15 s (42 k-points, cell with vacuum) to 94 s (968 k-points) on 16 vCPUs (AMD EPYC), summing to 10 min.", "r²SCAN+rVV10 relaxation in a fixed cell, 6 runs (15 atoms, 121 k-points, spin-polarised, cell with vacuum): from 46 s (5 steps) to 76 s (6 steps) on 16 vCPUs, summing to 6.3 min.", "r²SCAN+rVV10 single point with band energies, 3 runs (15 atoms, 42 k-points, spin-polarised, cell with vacuum): from 19 s (bands at 34 k-points) to 63 s (bands at 292 k-points) on 16 vCPUs (AMD EPYC), summing to 1.8 min.", "HSE06 single point with band energies (15 atoms, 20 k-points, bands at 7 k-points, spin-polarised, cell with vacuum): 58 s on 32 vCPUs (AMD EPYC).", "HSE06 single point with band energies (15 atoms, 90 k-points, bands at 8 k-points, spin-polarised): 2.1 min on 16 vCPUs (AMD EPYC).", "Together these used 6.0 vCPU-hours."]}}